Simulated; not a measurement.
{"formula": "AlPO4", "space_group": "P6_222", "property": "quasiparticle band gap", "method": {"name": "G₀W₀ from r²SCAN, without phonons or spin–orbit coupling", "program": "dft", "known_error": "In our tests on 11 crystals to which it gave over 7 eV, G₀W₀ from r²SCAN missed the measured band gap by 0.45 eV on average and by up to 0.9, and was too wide in all five oxides and too narrow in three of four fluorides."}, "notes": ["Excitons absorb light below this gap: by some tens of meV in a covalent semiconductor, by up to several tenths of an eV in an oxide, and by 1 to 4 eV where molecular ions or separate groups, such as NO₂⁻ or VO₄³⁻, hold them.", "The DFT code gives the quasiparticle levels, and our own scripts extrapolate them in plane waves and k-points and interpolate them onto a denser mesh of k-points.", "The remaining notes are on the crystal's structure and ground state.", "A real form can lie above another if it is made at high pressure or temperature. DFT can also misrank two forms, as r²SCAN puts rutile above anatase, and hcp Co above bcc."], "caution": "Some of these results are doubtful; see the notes after them.", "values": {"band_gap_eV": 9.46, "gap_type": "indirect, but nearly direct", "valence_top_at": "M", "conduction_bottom_at": "Γ", "least_direct_gap_eV": 9.47, "least_direct_gap_at": "Γ", "numerical_error_eV": 0.1, "quasiparticle_weight_at_valence_top": 0.82, "quasiparticle_weight_at_conduction_bottom": 0.89, "gap_between_the_same_states_in_r²SCAN_eV": 6.23, "gap_between_the_same_states_with_bare_exchange_eV": 15.7}, "measured": ["Measured on AlPO4 (phase not stated): optical gap 8.1 eV."], "structure": {"cell": {"a": 5.122, "c": 11.27}, "sites": [["Al", "3c", 0.5, 0, 0], ["P", "3d", 0.5, 0, 0.5], ["O", "12k", 0.1939, 0.4203, 0.2441]], "relaxed_in": "r²SCAN", "starting_structure": "a measured one from the Crystallography Open Database"}, "ground_state": {"method": "r²SCAN", "program": "dft", "energy_above_hull_meV_per_atom": 14, "band_gap_eV": 6.23, "magnetic_order": "none"}, "notes_on_the_results": {"notes": ["Other k-points, in another valley or along a flat band, lie so near an edge in energy that whether the gap is direct is too close to tell. Taken at face value, the valence band is 0.01 eV lower at Γ than at M.", "On 50 k-points, with the screening and the empty bands cut off at 100 eV, G₀W₀'s gap is an unconverged 8.76 eV. Extrapolating the mesh, from 24 and 50 points, changes that by 0.00 eV. Extrapolating the basis, by runs with harder PAW files and cutoffs of up to 260 eV on a coarser mesh, and by a remainder that is fitted to higher cutoffs in small cells, changes it by +0.69 eV. An edge lies between the mesh's points, where the correction is interpolated. The numerical error is about ±0.10 eV, mostly from the basis.", "Leaving out phonons usually makes so wide a gap wider than the real one, but G₀W₀ itself can fall short here, and the two errors then partly cancel: against measured gaps with the phonons' narrowing removed, G₀W₀ from r²SCAN was 0.3 eV too narrow in MgO and 0.9 in LiF.", "The remaining notes are on the crystal's structure and ground state.", "Its volume ends 5% larger than in the measured structure from which it began, which is beyond the usual error.", "The crystal lies 14 meV per atom above another structure of this formula, a measured one (COD 9010367) in space group P3_121."]}, "run_times": {"this_property": ["G₀W₀@r²SCAN quasiparticle energies with their ground state, 4 runs (18 atoms): from 11 s (4 k-points, 629 bands, 100 eV screening cutoff) to 69 s (24 k-points, 629 bands, 100 eV screening cutoff) on 4 vCPUs (Intel Xeon), summing to 2.3 min.", "G₀W₀@r²SCAN quasiparticle energies with their ground state, 2 runs (18 atoms): 27 s (50 k-points, 629 bands, 100 eV screening cutoff) and 62 s (4 k-points, 2,498 bands, 260 eV screening cutoff) on 16 vCPUs.", "r²SCAN single point with band energies (18 atoms, 50 k-points, bands at 12 k-points): 9 s on 4 vCPUs (Intel Xeon 6975P-C).", "Together these used 33 vCPU-minutes."]}}